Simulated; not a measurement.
{"formula": "CuAuF4", "space_group": "P-1", "property": "altermagnetism and spin splitting", "method": {"name": "r²SCAN", "program": "dft", "known_error": "Its classing of a given order agreed with a second analysis for all 137 antiferromagnets in our tests, so it is as sure as the calculated order and structure."}, "notes": ["The values leave out spin–orbit coupling.", "The remaining notes are on the crystal's structure and ground state.", "r²SCAN can choose the wrong magnetic order, or give one to a crystal that really has none."], "caution": "The crystal's structure or ground state is in some doubt; see the notes after the results.", "values": {"is_altermagnet": false, "largest_spin_moment_within_a_sphere_μB": 0.7, "best_other_order_less_best_altermagnet_meV_per_magnetic_atom": -35}, "structure": {"cell": {"a": 5.341, "b": 5.579, "c": 6.083, "alpha": 69.4, "beta": 81.3, "gamma": 87.87}, "sites": [["Cu", "1a", 0, 0, 0], ["Cu", "1e", 0.5, 0.5, 0], ["Au", "2i", 0.2351, 0.6216, 0.5415], ["F", "2i", 0.1774, 0.9488, 0.2601], ["F", "2i", 0.2434, 0.2724, 0.825], ["F", "2i", 0.2687, 0.4474, 0.2771], ["F", "2i", 0.2753, 0.7527, 0.8265]], "relaxed_in": "r²SCAN", "starting_structure": "a calculated one from the Alexandria database"}, "ground_state": {"method": "r²SCAN", "program": "dft", "energy_above_hull_meV_per_atom": 101, "magnetic_order": "antiferromagnetic"}, "notes_on_the_results": {"notes": ["In the calculated order, spins are parallel out to 3.09 Å, and opposed in all of the Au–Au pairs at 3.14 Å and in none of the Au–Cu2 pairs at 3.17 Å. An element's sites are numbered as they come in the structure. The real crystal's pattern can be another.", "It isn't an altermagnet, since a translation takes one spin's atoms to the other's, which makes the two spins' bands the same at every k-point. Of the orders that were searched, the best altermagnet lies 35 meV per Cu or Au atom higher. That compares the best order of each sort on the structure and k-points of the search's rougher runs, and so leaves out what each gains by relaxing.", "The remaining notes are on the crystal's structure and ground state.", "The crystal's relaxation began in space group C2/c with 12 atoms in the primitive cell, and didn't keep that symmetry.", "Without a U, the gap in r²SCAN of a compound with moments on an open d shell can be several times too narrow."]}}